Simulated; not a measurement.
{"series": "As on Sn in SnO₂", "what_changes": "the dopant's concentration, and with it the shape of its ordered array", "about": "These values are gathered from the members' own records, and the series may have further members that aren't given here. A pair of members is compared in the methods that have both. The methods disagree on it if two put it in opposite orders, each by more than any stated margin, and it's otherwise too close to tell if one is within that margin. Signs are counted likewise. A percentage is null where the mean size is within the margin. Agreement between methods doesn't show that they're right.", "quantities": [{"quantity": "free electrons for each dopant, with holes negative", "methods_and_checks": ["Plane-wave PAW calculations in VASP 6.6.1 (our patched build) of ordered supercells with the undoped lattice, on r²SCAN's structures (with rVV10 in a layered host), with no spin–orbit coupling. Our own script unfolds their bands onto the host's."], "members": [{"member": "2.08% of the Sn sites (5.7×10²⁰ cm⁻³)", "r²SCAN": 1.0, "TASK": 1.0, "LAK": 1.0}, {"member": "4.17% of the Sn sites (1.1×10²¹ cm⁻³)", "note": "In HSE06, r²SCAN, TASK and LAK its effect on the Fermi level is uncertain. In r²SCAN, TASK and LAK it mixes so much with the band that its mass is rough.", "HSE06": 1.0, "r²SCAN": 1.0, "TASK": 1.0, "LAK": 1.0}, {"member": "6.25% of the Sn sites (1.7×10²¹ cm⁻³)", "note": "In HSE06, r²SCAN, TASK and LAK its effect on the Fermi level is uncertain. In HSE06, r²SCAN, TASK and LAK it mixes so much with the band that its mass is rough.", "HSE06": 1.0, "r²SCAN": 1.0, "TASK": 1.0, "LAK": 1.0}], "agreement": {"margin": 0.15, "all methods": {"on_each_member's_sign": {"agree": 3, "disagree": 0}, "on_each_pair's_order": {"agree": 0, "disagree": 0, "too_close_to_tell": 3}}, "TASK against r²SCAN": {"on_each_member's_sign": {"agree": 3, "disagree": 0}, "on_each_pair's_order": {"agree": 0, "disagree": 0, "too_close_to_tell": 3}, "mean_difference": 0.0, "mean_absolute_difference_as_percent_of_the_mean_size": 0.0, "mean_absolute_difference_in_changes_between_members_as_percent_of_their_mean_size": null}, "LAK against r²SCAN": {"on_each_member's_sign": {"agree": 3, "disagree": 0}, "on_each_pair's_order": {"agree": 0, "disagree": 0, "too_close_to_tell": 3}, "mean_difference": 0.0, "mean_absolute_difference_as_percent_of_the_mean_size": 0.0, "mean_absolute_difference_in_changes_between_members_as_percent_of_their_mean_size": null}, "HSE06 against r²SCAN": {"on_each_member's_sign": {"agree": 2, "disagree": 0}, "on_each_pair's_order": {"agree": 0, "disagree": 0, "too_close_to_tell": 1}, "mean_difference": 0.0, "mean_absolute_difference_as_percent_of_the_mean_size": 0.0, "mean_absolute_difference_in_changes_between_members_as_percent_of_their_mean_size": null}}}, {"quantity": "the change in the gap between the host's band edges, at the undoped lattice, in eV", "methods_and_checks": ["Plane-wave PAW calculations in VASP 6.6.1 (our patched build) of ordered supercells with the undoped lattice, on r²SCAN's structures (with rVV10 in a layered host), with no spin–orbit coupling. Our own script unfolds their bands onto the host's. None of these functionals has the carriers' dynamical screening, which narrows a real doped crystal's gap, and only the hybrid has part of their exchange. The gap's narrowing by carriers missed our check: for Si in β-Ga₂O₃ and Zn in GaAs, HSE06 gave only about 12% of that inferred from measurements, and the meta-GGAs about 5%. For 11 isovalent dopants in tetrahedral hosts and In₂O₃, HSE06's change of gap, with the lattice free, always had the measured sign, and a median error of 0.02 eV, or 18% (15 to 34% in the meta-GGAs). It missed our check on the differences between one host's dopants. The array's shape matters. For 147 dopants in two shapes of cell, scaled to one concentration, r²SCAN's change of gap differed by a median of 0.012 eV (28% of it), and for one in ten by over 0.04 eV, or more than its own size. The edges are the host's own, at Γ and at Γ, and each is the mean of any states that the dopant splits, at one k-point of the cell. Its own states, a split-off one or another valley may lie further into the gap."], "members": [{"member": "2.08% of the Sn sites (5.7×10²⁰ cm⁻³)", "r²SCAN": -0.178, "TASK": -0.216, "LAK": -0.191}, {"member": "4.17% of the Sn sites (1.1×10²¹ cm⁻³)", "note": "In HSE06, r²SCAN, TASK and LAK its effect on the Fermi level is uncertain. In r²SCAN, TASK and LAK it mixes so much with the band that its mass is rough.", "HSE06": -0.437, "r²SCAN": -0.333, "TASK": -0.403, "LAK": -0.356}, {"member": "6.25% of the Sn sites (1.7×10²¹ cm⁻³)", "note": "In HSE06, r²SCAN, TASK and LAK its effect on the Fermi level is uncertain. In HSE06, r²SCAN, TASK and LAK it mixes so much with the band that its mass is rough.", "HSE06": -0.647, "r²SCAN": -0.502, "TASK": -0.609, "LAK": -0.536}], "agreement": {"margin": 0.01, "all methods": {"on_each_member's_sign": {"agree": 3, "disagree": 0}, "on_each_pair's_order": {"agree": 3, "disagree": 0}}, "TASK against r²SCAN": {"on_each_member's_sign": {"agree": 3, "disagree": 0}, "on_each_pair's_order": {"agree": 3, "disagree": 0}, "mean_difference": -0.0717, "mean_absolute_difference_as_percent_of_the_mean_size": 21.2, "mean_absolute_difference_in_changes_between_members_as_percent_of_their_mean_size": 21.3}, "LAK against r²SCAN": {"on_each_member's_sign": {"agree": 3, "disagree": 0}, "on_each_pair's_order": {"agree": 3, "disagree": 0}, "mean_difference": -0.0233, "mean_absolute_difference_as_percent_of_the_mean_size": 6.9, "mean_absolute_difference_in_changes_between_members_as_percent_of_their_mean_size": 6.5}, "HSE06 against r²SCAN": {"on_each_member's_sign": {"agree": 2, "disagree": 0}, "on_each_pair's_order": {"agree": 1, "disagree": 0}, "mean_difference": -0.124, "mean_absolute_difference_as_percent_of_the_mean_size": 29.8, "mean_absolute_difference_in_changes_between_members_as_percent_of_their_mean_size": 24.3}}}, {"quantity": "the change in the gap once the lattice is free, in eV", "methods_and_checks": ["Plane-wave PAW calculations in VASP 6.6.1 (our patched build) of ordered supercells with the undoped lattice, on r²SCAN's structures (with rVV10 in a layered host), with no spin–orbit coupling. Our own script unfolds their bands onto the host's. None of these functionals has the carriers' dynamical screening, which narrows a real doped crystal's gap, and only the hybrid has part of their exchange. The gap's narrowing by carriers missed our check: for Si in β-Ga₂O₃ and Zn in GaAs, HSE06 gave only about 12% of that inferred from measurements, and the meta-GGAs about 5%. For 11 isovalent dopants in tetrahedral hosts and In₂O₃, HSE06's change of gap, with the lattice free, always had the measured sign, and a median error of 0.02 eV, or 18% (15 to 34% in the meta-GGAs). It missed our check on the differences between one host's dopants. The array's shape matters. For 147 dopants in two shapes of cell, scaled to one concentration, r²SCAN's change of gap differed by a median of 0.012 eV (28% of it), and for one in ten by over 0.04 eV, or more than its own size. The edges are the host's own, at Γ and at Γ, and each is the mean of any states that the dopant splits, at one k-point of the cell. Its own states, a split-off one or another valley may lie further into the gap. To that is added the undoped host's change of gap, in r²SCAN, under the strain that would free the doped cell."], "members": [{"member": "2.08% of the Sn sites (5.7×10²⁰ cm⁻³)", "r²SCAN": -0.16, "TASK": -0.198, "LAK": -0.172}, {"member": "4.17% of the Sn sites (1.1×10²¹ cm⁻³)", "note": "In HSE06, r²SCAN, TASK and LAK its effect on the Fermi level is uncertain. In r²SCAN, TASK and LAK it mixes so much with the band that its mass is rough.", "HSE06": -0.398, "r²SCAN": -0.293, "TASK": -0.364, "LAK": -0.316}, {"member": "6.25% of the Sn sites (1.7×10²¹ cm⁻³)", "note": "In HSE06, r²SCAN, TASK and LAK its effect on the Fermi level is uncertain. In HSE06, r²SCAN, TASK and LAK it mixes so much with the band that its mass is rough.", "HSE06": -0.586, "r²SCAN": -0.44, "TASK": -0.548, "LAK": -0.475}], "agreement": {"margin": 0.01, "all methods": {"on_each_member's_sign": {"agree": 3, "disagree": 0}, "on_each_pair's_order": {"agree": 3, "disagree": 0}}, "TASK against r²SCAN": {"on_each_member's_sign": {"agree": 3, "disagree": 0}, "on_each_pair's_order": {"agree": 3, "disagree": 0}, "mean_difference": -0.0723, "mean_absolute_difference_as_percent_of_the_mean_size": 24.3, "mean_absolute_difference_in_changes_between_members_as_percent_of_their_mean_size": 25.0}, "LAK against r²SCAN": {"on_each_member's_sign": {"agree": 3, "disagree": 0}, "on_each_pair's_order": {"agree": 3, "disagree": 0}, "mean_difference": -0.0233, "mean_absolute_difference_as_percent_of_the_mean_size": 7.8, "mean_absolute_difference_in_changes_between_members_as_percent_of_their_mean_size": 8.2}, "HSE06 against r²SCAN": {"on_each_member's_sign": {"agree": 2, "disagree": 0}, "on_each_pair's_order": {"agree": 1, "disagree": 0}, "mean_difference": -0.126, "mean_absolute_difference_as_percent_of_the_mean_size": 34.2, "mean_absolute_difference_in_changes_between_members_as_percent_of_their_mean_size": 27.9}}}, {"quantity": "the Fermi level's depth into the conduction band, in eV", "methods_and_checks": ["Plane-wave PAW calculations in VASP 6.6.1 (our patched build) of ordered supercells with the undoped lattice, on r²SCAN's structures (with rVV10 in a layered host), with no spin–orbit coupling. Our own script unfolds their bands onto the host's. The rise of the absorption edge, or of the Fermi level over the valence edge, missed our check: for 10 donors in oxides and GaN, HSE06's was always above the measured one, by a median of 0.24 eV, or 82%, and the meta-GGAs' by 0.23 to 0.29 eV. It had the right order in 39 of the 41 pairs of one lab's samples that differ by over 0.05 eV. Between two shapes of cell, for 120 donors and acceptors in r²SCAN, the dopant's effect on the Fermi level differed by a median of 0.006 eV (2% of its depth), and for one in ten by over 0.04 eV (9%). Its effect on the mass differed by under 4% of the mass for nine in ten."], "members": [{"member": "2.08% of the Sn sites (5.7×10²⁰ cm⁻³)", "r²SCAN": 0.857, "TASK": 0.759, "LAK": 0.81}, {"member": "4.17% of the Sn sites (1.1×10²¹ cm⁻³)", "note": "In HSE06, r²SCAN, TASK and LAK its effect on the Fermi level is uncertain. In r²SCAN, TASK and LAK it mixes so much with the band that its mass is rough.", "HSE06": 1.266, "r²SCAN": 1.199, "TASK": 1.072, "LAK": 1.137}, {"member": "6.25% of the Sn sites (1.7×10²¹ cm⁻³)", "note": "In HSE06, r²SCAN, TASK and LAK its effect on the Fermi level is uncertain. In HSE06, r²SCAN, TASK and LAK it mixes so much with the band that its mass is rough.", "HSE06": 1.481, "r²SCAN": 1.397, "TASK": 1.249, "LAK": 1.33}], "agreement": {"margin": 0.03, "all methods": {"on_each_member's_sign": {"agree": 3, "disagree": 0}, "on_each_pair's_order": {"agree": 3, "disagree": 0}}, "TASK against r²SCAN": {"on_each_member's_sign": {"agree": 3, "disagree": 0}, "on_each_pair's_order": {"agree": 3, "disagree": 0}, "mean_difference": -0.124, "mean_absolute_difference_as_percent_of_the_mean_size": 10.8, "mean_absolute_difference_in_changes_between_members_as_percent_of_their_mean_size": 9.3}, "LAK against r²SCAN": {"on_each_member's_sign": {"agree": 3, "disagree": 0}, "on_each_pair's_order": {"agree": 3, "disagree": 0}, "mean_difference": -0.0587, "mean_absolute_difference_as_percent_of_the_mean_size": 5.1, "mean_absolute_difference_in_changes_between_members_as_percent_of_their_mean_size": 3.7}, "HSE06 against r²SCAN": {"on_each_member's_sign": {"agree": 2, "disagree": 0}, "on_each_pair's_order": {"agree": 1, "disagree": 0}, "mean_difference": 0.0755, "mean_absolute_difference_as_percent_of_the_mean_size": 5.8, "mean_absolute_difference_in_changes_between_members_as_percent_of_their_mean_size": 8.6}}}, {"quantity": "the electrons' optical mass, in free electron masses", "methods_and_checks": ["Plane-wave PAW calculations in VASP 6.6.1 (our patched build) of ordered supercells with the undoped lattice, on r²SCAN's structures (with rVV10 in a layered host), with no spin–orbit coupling. Our own script unfolds their bands onto the host's. The masses missed our check against measured plasma energies: for 10 pairs of host and dopant, HSE06's median error was 32%, and the meta-GGAs' 19 to 34%. In HSE06, Mo in In₂O₃ got no mass, and counts as a miss. P in Ge was within 1%, Sn in In₂O₃ about 10% too light, C in GaAs 45% too heavy, and Nb in SrTiO₃ 65% too light. Two labs' masses for Al in ZnO themselves differ by a factor of 1.8. Between two shapes of cell, for 120 donors and acceptors in r²SCAN, the dopant's effect on the Fermi level differed by a median of 0.006 eV (2% of its depth), and for one in ten by over 0.04 eV (9%). Its effect on the mass differed by under 4% of the mass for nine in ten."], "members": [{"member": "2.08% of the Sn sites (5.7×10²⁰ cm⁻³)", "r²SCAN": 0.36, "TASK": 0.386, "LAK": 0.37}, {"member": "4.17% of the Sn sites (1.1×10²¹ cm⁻³)", "note": "In HSE06, r²SCAN, TASK and LAK its effect on the Fermi level is uncertain. In r²SCAN, TASK and LAK it mixes so much with the band that its mass is rough.", "HSE06": 0.393, "r²SCAN": 0.432, "TASK": 0.447, "LAK": 0.437}, {"member": "6.25% of the Sn sites (1.7×10²¹ cm⁻³)", "note": "In HSE06, r²SCAN, TASK and LAK its effect on the Fermi level is uncertain. In HSE06, r²SCAN, TASK and LAK it mixes so much with the band that its mass is rough.", "HSE06": 0.429, "r²SCAN": 0.474, "TASK": 0.476, "LAK": 0.472}], "agreement": {"margin": 0.03, "all methods": {"on_each_member's_sign": {"agree": 3, "disagree": 0}, "on_each_pair's_order": {"agree": 2, "disagree": 0, "too_close_to_tell": 1}}, "TASK against r²SCAN": {"on_each_member's_sign": {"agree": 3, "disagree": 0}, "on_each_pair's_order": {"agree": 2, "disagree": 0, "too_close_to_tell": 1}, "mean_difference": 0.0143, "mean_absolute_difference_as_percent_of_the_mean_size": 3.4, "mean_absolute_difference_in_changes_between_members_as_percent_of_their_mean_size": 21.1}, "LAK against r²SCAN": {"on_each_member's_sign": {"agree": 3, "disagree": 0}, "on_each_pair's_order": {"agree": 3, "disagree": 0}, "mean_difference": 0.00433, "mean_absolute_difference_as_percent_of_the_mean_size": 1.3, "mean_absolute_difference_in_changes_between_members_as_percent_of_their_mean_size": 10.5}, "HSE06 against r²SCAN": {"on_each_member's_sign": {"agree": 2, "disagree": 0}, "on_each_pair's_order": {"agree": 1, "disagree": 0}, "mean_difference": -0.042, "mean_absolute_difference_as_percent_of_the_mean_size": 9.3, "mean_absolute_difference_in_changes_between_members_as_percent_of_their_mean_size": 14.3}}}, {"quantity": "the electrons' optical mass over that of the undoped host's rigid bands with as many, less one, in %", "methods_and_checks": ["Plane-wave PAW calculations in VASP 6.6.1 (our patched build) of ordered supercells with the undoped lattice, on r²SCAN's structures (with rVV10 in a layered host), with no spin–orbit coupling. Our own script unfolds their bands onto the host's. Between two shapes of cell, for 120 donors and acceptors in r²SCAN, the dopant's effect on the Fermi level differed by a median of 0.006 eV (2% of its depth), and for one in ten by over 0.04 eV (9%). Its effect on the mass differed by under 4% of the mass for nine in ten."], "members": [{"member": "2.08% of the Sn sites (5.7×10²⁰ cm⁻³)", "r²SCAN": 5.0, "TASK": 8.0, "LAK": 6.0}, {"member": "4.17% of the Sn sites (1.1×10²¹ cm⁻³)", "note": "In HSE06, r²SCAN, TASK and LAK its effect on the Fermi level is uncertain. In r²SCAN, TASK and LAK it mixes so much with the band that its mass is rough.", "HSE06": 2.0, "r²SCAN": 7.0, "TASK": 8.0, "LAK": 7.0}, {"member": "6.25% of the Sn sites (1.7×10²¹ cm⁻³)", "note": "In HSE06, r²SCAN, TASK and LAK its effect on the Fermi level is uncertain. In HSE06, r²SCAN, TASK and LAK it mixes so much with the band that its mass is rough.", "HSE06": 0.0, "r²SCAN": 4.0, "TASK": 4.0, "LAK": 4.0}], "agreement": {"margin": 8.0, "all methods": {"on_each_member's_sign": {"agree": 0, "disagree": 0, "too_close_to_tell": 3}, "on_each_pair's_order": {"agree": 0, "disagree": 0, "too_close_to_tell": 3}}, "TASK against r²SCAN": {"on_each_member's_sign": {"agree": 0, "disagree": 0, "too_close_to_tell": 3}, "on_each_pair's_order": {"agree": 0, "disagree": 0, "too_close_to_tell": 3}, "mean_difference": 1.33, "mean_absolute_difference_as_percent_of_the_mean_size": null, "mean_absolute_difference_in_changes_between_members_as_percent_of_their_mean_size": null}, "LAK against r²SCAN": {"on_each_member's_sign": {"agree": 0, "disagree": 0, "too_close_to_tell": 3}, "on_each_pair's_order": {"agree": 0, "disagree": 0, "too_close_to_tell": 3}, "mean_difference": 0.333, "mean_absolute_difference_as_percent_of_the_mean_size": null, "mean_absolute_difference_in_changes_between_members_as_percent_of_their_mean_size": null}, "HSE06 against r²SCAN": {"on_each_member's_sign": {"agree": 0, "disagree": 0, "too_close_to_tell": 2}, "on_each_pair's_order": {"agree": 0, "disagree": 0, "too_close_to_tell": 1}, "mean_difference": -4.5, "mean_absolute_difference_as_percent_of_the_mean_size": null, "mean_absolute_difference_in_changes_between_members_as_percent_of_their_mean_size": null}}}, {"quantity": "the rise of the vertical absorption edge with electrons, at the undoped lattice, in eV", "methods_and_checks": ["Plane-wave PAW calculations in VASP 6.6.1 (our patched build) of ordered supercells with the undoped lattice, on r²SCAN's structures (with rVV10 in a layered host), with no spin–orbit coupling. Our own script unfolds their bands onto the host's. None of these functionals has the carriers' dynamical screening, which narrows a real doped crystal's gap, and only the hybrid has part of their exchange. The rise of the absorption edge, or of the Fermi level over the valence edge, missed our check: for 10 donors in oxides and GaN, HSE06's was always above the measured one, by a median of 0.24 eV, or 82%, and the meta-GGAs' by 0.23 to 0.29 eV. It had the right order in 39 of the 41 pairs of one lab's samples that differ by over 0.05 eV."], "members": [{"member": "2.08% of the Sn sites (5.7×10²⁰ cm⁻³)", "r²SCAN": 0.806, "TASK": 0.671, "LAK": 0.747}, {"member": "4.17% of the Sn sites (1.1×10²¹ cm⁻³)", "note": "In HSE06, r²SCAN, TASK and LAK its effect on the Fermi level is uncertain. In r²SCAN, TASK and LAK it mixes so much with the band that its mass is rough.", "HSE06": 1.02, "r²SCAN": 1.057, "TASK": 0.862, "LAK": 0.973}, {"member": "6.25% of the Sn sites (1.7×10²¹ cm⁻³)", "note": "In HSE06, r²SCAN, TASK and LAK its effect on the Fermi level is uncertain. In HSE06, r²SCAN, TASK and LAK it mixes so much with the band that its mass is rough.", "HSE06": 1.067, "r²SCAN": 1.131, "TASK": 0.881, "LAK": 1.03}], "agreement": {"margin": 0.03, "all methods": {"on_each_member's_sign": {"agree": 3, "disagree": 0}, "on_each_pair's_order": {"agree": 2, "disagree": 0, "too_close_to_tell": 1}}, "TASK against r²SCAN": {"on_each_member's_sign": {"agree": 3, "disagree": 0}, "on_each_pair's_order": {"agree": 2, "disagree": 0, "too_close_to_tell": 1}, "mean_difference": -0.193, "mean_absolute_difference_as_percent_of_the_mean_size": 19.4, "mean_absolute_difference_in_changes_between_members_as_percent_of_their_mean_size": 35.4}, "LAK against r²SCAN": {"on_each_member's_sign": {"agree": 3, "disagree": 0}, "on_each_pair's_order": {"agree": 3, "disagree": 0}, "mean_difference": -0.0813, "mean_absolute_difference_as_percent_of_the_mean_size": 8.1, "mean_absolute_difference_in_changes_between_members_as_percent_of_their_mean_size": 12.9}, "HSE06 against r²SCAN": {"on_each_member's_sign": {"agree": 2, "disagree": 0}, "on_each_pair's_order": {"agree": 1, "disagree": 0}, "mean_difference": -0.0505, "mean_absolute_difference_as_percent_of_the_mean_size": 4.6, "mean_absolute_difference_in_changes_between_members_as_percent_of_their_mean_size": 36.5}}}, {"quantity": "the lattice's mean linear strain over the dopants' density, in Å³", "methods_and_checks": ["r²SCAN in VASP 6.6.1 (our patched build): the stress of an ordered supercell, relaxed at the undoped lattice, over the host's stiffness. Against measured lattices, for 17 dopants in Si, Ge, diamond, GaAs, GaSb and two oxides, the median error in the strain over the dopants' density was 0.25 Å³, or 9%, with every sign right, which passed our check. In those oxides, Nb's in SrTiO₃ was 1% too large, and Sn's in In₂O₃ 37% too small. It has no layered host."], "members": [{"member": "2.08% of the Sn sites (5.7×10²⁰ cm⁻³)", "r²SCAN": -0.89}, {"member": "4.17% of the Sn sites (1.1×10²¹ cm⁻³)", "note": "In HSE06, r²SCAN, TASK and LAK its effect on the Fermi level is uncertain. In r²SCAN, TASK and LAK it mixes so much with the band that its mass is rough.", "r²SCAN": -0.97}, {"member": "6.25% of the Sn sites (1.7×10²¹ cm⁻³)", "note": "In HSE06, r²SCAN, TASK and LAK its effect on the Fermi level is uncertain. In HSE06, r²SCAN, TASK and LAK it mixes so much with the band that its mass is rough.", "r²SCAN": -1.01}]}]}